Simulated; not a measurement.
{"formula": "MnCuAu", "space_group": "I4mm", "property": "orbital make-up of the electronic states", "method": {"name": "r²SCAN, with Löwdin's projections of the states", "program": "our DFT code", "known_error": "In our tests on 61 crystals, our DFT code and VASP agreed within 0.05 eV on a centre and 1 point on a share nine times in ten, but another choice of orbitals often changes a share by 10 to 60% of itself, and typically moves a centre by 0.1 eV, or by 0.3 for an early metal's d and 0.7 for a metal's p."}, "notes": ["Our DFT code projects the states on free atoms' orbitals, made orthogonal by Löwdin's method, and our own script averages over energy, so counts and shares are approximate.", "A shell's centre is the mean energy of the middle 80% of its filled states, over all its element's atoms, and its marks are the means around their 10% and 90% points. Its count includes its share of the bonds, so a formally empty shell has one too.", "Energies are from the Fermi level, and states are counted down to −12 eV. A shell may have gaps between its marks, so its centre is a mean and needn't be a level. Weight in a distant band can pull a mark far out, and the centre too.", "Densities of states are of both spins, and are converged to about 5%, except beside narrow peaks and in dips. Those at the Fermi level are averaged over about 0.1 eV, so beside a steep edge they take in its tail.", "These states are calculated without spin–orbit coupling, which would split Au 5d.", "The remaining notes are on the crystal's structure and ground state.", "r²SCAN can give a metal moments that are too large, or that the real one lacks, and can choose the wrong order.", "r²SCAN's large moments on Mn made several metals' volumes over 5% too large in our tests."], "caution": "Some of these results are doubtful; see the notes after them.", "values": {"filled_shells": {"Mn 3d": {"electrons_per_atom": 5.6, "centre_eV": -3.03, "lower_mark_eV": -5.3, "upper_mark_eV": -1.4}, "Cu 3d": {"electrons_per_atom": 9.8, "centre_eV": -2.85, "lower_mark_eV": -4.5, "upper_mark_eV": -2.1}, "Au 5d": {"electrons_per_atom": 9.7, "centre_eV": -5.09, "lower_mark_eV": -6.3, "upper_mark_eV": -2.7}}, "states_at_the_fermi_level_per_eV_per_atom": 0.27, "mean_states_per_eV_per_atom_in_ranges_from_the_fermi_level": {"−1.5 to 0 eV": 0.37, "−0.3 to 0 eV": 0.33, "0 to 0.3 eV": 0.25, "0 to 1.5 eV": 0.33}, "shares_at_the_fermi_level_percent": {"Mn 3d": 25, "Cu 3d": 7, "Au 5d": 6, "the rest": 62}, "states_at_the_fermi_level_per_eV_per_atom_of_its_element": {"Mn 3d": 0.2, "Cu 3d": 0.055, "Au 5d": 0.051}}, "structure": {"cell": {"a": 3.238, "c": 8.386}, "sites": [["Mn", "2a", 0, 0, 0], ["Cu", "2a", 0, 0, 0.3436], ["Au", "2a", 0, 0, 0.6733]], "relaxed_in": "r²SCAN", "starting_structure": "a calculated one from the Alexandria database"}, "ground_state": {"method": "r²SCAN", "program": "our DFT code", "energy_above_hull_meV_per_atom": 38, "magnetic_order": "ferromagnetic"}, "notes_on_the_results": {"notes": ["Within 1.5 eV of the Fermi level the density of states, per eV and atom and averaged over about 0.1 eV, is highest (0.76) at +1.45 eV. Within 1.5 eV of the Fermi level it is lowest (0.24) at +0.95 eV.", "The rest of the states lies in shells that aren't named, such as most elements' outer s, or in no orbital, as between the atoms. At the Fermi level it is so large that the named shells are a poor description. Most metals' empty p shells aren't projected on, so their neighbours' counts and shares take in part of that weight."]}, "run_times": {"this_property": ["Our DFT code, r²SCAN single point with density of states (3 atoms, 12×12×12 k-mesh, 22×22×22 k-mesh for the density of states, spin-polarised): 28 s on 16 vCPUs (AMD EPYC)."]}}